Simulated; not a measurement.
{"material": "Sc₂Sb on 3C-SiC(001)", "family": "contacts to silicon carbide", "design": {"semiconductor": "3C-SiC", "face": "(001)", "contact": "Sc2Sb"}, "name": "Sc₂Sb on 3C-SiC(001)", "semiconductor": "3C-SiC", "semiconductor_face": "(001)", "contact": "Sc2Sb", "contact_structure": "relaxed from COD 8100587", "contact_space_group": "P4/nmm", "spin": "none, so any magnetic order is left out", "terminating_element": null, "segregated_element": null, "method": "Periodic cells of alternating semiconductor and contact, each with two interfaces and its own orientation of the contact, which takes the strain. The learned potential PET-MAD chose each cell's endings and arrangement. Our DFT code then relaxed all but the semiconductor's middle in r²SCAN (PAW, 480 eV). A barrier joins r²SCAN's Fermi level to the bulk's HSE06 band edges through the electrostatic potential in that middle, with spin–orbit coupling in the valence edge. It and the interface energy are means of the cell's two interfaces. The interface energy is against the bulk semiconductor and the strained contact, whose strain energy is the learned potential's, at the chemical potentials given, which are in the middle of any range that is left free, and against the pure element for any added atoms. That with no reservoir has each cell at the potentials that favour it least, of those that the two crystals allow. A relaxation has settled once its forces are under 0.12 eV/Å and the next step promises under 0.03 eV, or once they are under 0.35 eV/Å and two steps have gained under 0.03 eV.", "check_against_measurements": {"summary": "This method failed its comparison with measurements on such contacts. Against 8 published barriers of cleanly laid or reacted contacts on bare 6H-SiC, it was 0.39 eV off (root mean square), and 0.18 eV too high on average. Seven more, on oxygen-covered 3C-SiC, were 0.71 eV too low. Over all 15, the difference between two contacts was 0.51 eV off, which is worse than the 0.41 eV of predicting none, and had the right sign in only 12 of 23 pairs that differ by 0.2 eV or more. Most compounds, and interface energies, are unchecked. The calculated gaps are 0.11 to 0.14 eV under the measured ones in Hara's thesis (Kyoto University). So these values are this method's, and aren't known to be a real contact's.", "properties": {}}, "notes": ["with one cell, the barrier is that of the arrangement found, and another search could give a different one", "every interface is clean and at 0 K; the search lets the outer 3 to 4 Å of each crystal mix, which for a reactive metal can take up most or all of the contact, as that may be only 11 Å thick", "the search is short and can miss the lowest arrangement, and the barriers have no image lowering or band bending", "the k-mesh is shifted to leave out the zone's centre, so states at a band's very edge aren't sampled; a negative barrier means that the Fermi level lies in the band, and its size is rough", "VASP supplied the band edges' small steps from the k-mesh to the true extrema, and the spin–orbit shift"], "electron_barrier_eV": 0.16, "hole_barrier_eV": 2.06, "hse06_band_gap_eV": 2.22, "interface_energy_J_per_m2": 0.89, "interface_energy_with_no_reservoir_J_per_m2": 1.77, "values_are": "means over the cells", "cells_without_a_result": 0, "barrier_standard_error_eV": 0.27, "barrier_standard_error_is": "from the 0.27 eV by which such a contact's cells usually scatter", "chemical_potentials_against_the_elements_eV": {"Si": -0.36, "C": -0.36, "Sc": -0.69, "Sb": -1.37}, "cells": [{"contact_face": "(001)", "contact_strains_percent": [3.2, 3.2], "area_angstrom2": 37.9, "formula": "C40Sb8Sc20Si36", "electron_barrier_eV": 0.16, "hole_barrier_eV": 2.06, "interface_energy_J_per_m2": 0.89, "k_mesh": [4, 4, 1], "largest_force_eV_per_angstrom": 0.061, "relaxation_settled": true, "thickest_mixed_layer_angstrom": 0.0, "contact_atoms": 28, "contact_atoms_over_3.6_angstrom_from_the_semiconductors": 16, "structure_from_the_learned_potential": {"lattice_angstrom": [[6.157, 0.0, 0.0], [0.0, 6.157, 0.0], [1.534, 1.529, 37.889]], "species": ["Sc", "Sc", "Sb", "Sb", "Sc", "Sc", "Sc", "Sc", "C", "C", "C", "C", "Si", "Si", "Si", "Si", "C", "C", "C", "C", "Si", "Si", "Si", "Si", "C", "C", "C", "C", "Si", "Si", "Si", "Si", "C", "C", "C", "C", "Si", "Si", "Si", "Si", "C", "C", "C", "C", "Si", "Si", "Si", "Si", "C", "C", "C", "C", "Si", "Si", "Si", "Si", "C", "C", "C", "C", "Si", "Si", "Si", "Si", "C", "C", "C", "C", "Si", "Si", "Si", "Si", "C", "C", "C", "C", "Si", "Si", "Si", "Si", "C", "C", "C", "C", "Sc", "Sc", "Sc", "Sc", "Sb", "Sb", "Sc", "Sc", "Sc", "Sc", "Sb", "Sb", "Sc", "Sc", "Sc", "Sc", "Sb", "Sb", "Sc", "Sc"], "cartesian_positions_angstrom": [[1.543, 3.082, -13.367], [4.619, 6.161, -13.365], [4.619, 3.081, -12.808], [1.539, 6.158, -12.807], [2.819, 1.614, -10.46], [5.9, 1.466, -10.46], [3.344, 4.694, -10.461], [0.263, 4.544, -10.461], [1.539, 6.163, -9.371], [4.617, 3.084, -9.371], [1.539, 3.084, -9.341], [4.618, 6.164, -9.341], [6.139, 3.075, -8.177], [3.097, 3.09, -8.176], [3.06, 0.012, -8.177], [0.019, 6.154, -8.177], [3.061, 4.627, -7.08], [3.096, 1.548, -7.08], [6.138, 4.617, -7.081], [0.017, 1.539, -7.08], [1.55, 1.544, -5.987], [1.528, 4.618, -5.987], [4.607, 4.622, -5.986], [4.629, 1.539, -5.986], [1.539, 0.002, -4.905], [1.539, 3.08, -4.903], [4.617, 0.002, -4.902], [4.617, 3.08, -4.905], [3.079, 3.079, -3.81], [3.079, 0.0, -3.81], [6.157, 3.079, -3.81], [6.157, 0.0, -3.81], [3.079, 4.618, -2.721], [3.079, 1.539, -2.721], [6.157, 4.618, -2.721], [6.157, 1.539, -2.721], [4.618, 1.539, -1.633], [4.618, 4.618, -1.633], [1.539, 1.539, -1.633], [1.539, 4.618, -1.633], [4.618, 3.079, -0.544], [4.618, 0.0, -0.544], [1.539, 3.079, -0.544], [1.539, 0.0, -0.544], [0.0, 0.0, 0.544], [0.0, 3.079, 0.544], [3.079, 0.0, 0.544], [3.079, 3.079, 0.544], [0.0, 1.539, 1.633], [0.0, 4.618, 1.633], [3.079, 1.539, 1.633], [3.079, 4.618, 1.633], [1.539, 4.618, 2.721], [1.539, 1.539, 2.721], [4.618, 4.618, 2.721], [4.618, 1.539, 2.721], [1.539, 0.0, 3.81], [1.539, 3.079, 3.81], [4.618, 0.0, 3.81], [4.618, 3.079, 3.81], [3.079, 3.078, 4.897], [3.079, -0.002, 4.897], [6.157, 3.077, 4.897], [6.158, -0.001, 4.897], [3.08, 1.538, 5.989], [0.0, 4.616, 5.99], [6.158, 1.538, 5.992], [3.08, 4.616, 5.992], [1.542, 1.545, 7.074], [4.621, 4.603, 7.075], [1.538, 4.624, 7.074], [4.617, 1.524, 7.074], [1.536, 0.013, 8.167], [1.544, 3.091, 8.166], [4.614, 6.136, 8.168], [4.622, 3.056, 8.168], [6.152, 0.012, 9.261], [3.072, 6.137, 9.262], [0.008, 3.055, 9.262], [3.085, 3.093, 9.263], [6.156, 4.614, 10.43], [3.078, 1.538, 10.431], [3.077, 4.616, 10.457], [6.156, 1.535, 10.457], [4.553, 0.255, 11.547], [4.68, 3.334, 11.546], [1.475, 5.895, 11.547], [1.599, 2.817, 11.549], [6.149, 1.533, 13.898], [3.069, 4.609, 13.898], [6.148, 4.612, 14.455], [3.073, 1.532, 14.456], [6.153, 1.534, 16.853], [3.075, 4.612, 16.853], [6.151, 4.614, 17.353], [3.072, 1.535, 17.354], [1.533, 6.152, 19.49], [4.612, 3.073, 19.49], [4.612, 6.152, 19.492], [1.533, 3.074, 19.492], [6.15, 1.536, 21.628], [3.072, 4.614, 21.627], [6.152, 4.614, 22.129], [3.074, 1.536, 22.129]]}, "structure_relaxed_in_r2scan": {"lattice_angstrom": [[6.157, 0.0, 0.0], [0.0, 6.157, 0.0], [1.534, 1.534, 37.868]], "species": ["Sc", "Sc", "Sb", "Sb", "Sc", "Sc", "Sc", "Sc", "C", "C", "C", "C", "Si", "Si", "Si", "Si", "C", "C", "C", "C", "Si", "Si", "Si", "Si", "C", "C", "C", "C", "Si", "Si", "Si", "Si", "C", "C", "C", "C", "Si", "Si", "Si", "Si", "C", "C", "C", "C", "Si", "Si", "Si", "Si", "C", "C", "C", "C", "Si", "Si", "Si", "Si", "C", "C", "C", "C", "Si", "Si", "Si", "Si", "C", "C", "C", "C", "Si", "Si", "Si", "Si", "C", "C", "C", "C", "Si", "Si", "Si", "Si", "C", "C", "C", "C", "Sc", "Sc", "Sc", "Sc", "Sb", "Sb", "Sc", "Sc", "Sc", "Sc", "Sb", "Sb", "Sc", "Sc", "Sc", "Sc", "Sb", "Sb", "Sc", "Sc"], "cartesian_positions_angstrom": [[1.541, 3.079, -13.379], [4.619, 6.158, -13.379], [4.619, 3.08, -12.827], [1.54, 6.158, -12.827], [2.747, 1.641, -10.482], [5.825, 1.438, -10.482], [3.412, 4.72, -10.482], [0.333, 4.516, -10.482], [1.54, 6.157, -9.358], [4.618, 3.079, -9.358], [1.539, 3.078, -9.323], [4.618, 6.157, -9.323], [6.144, 3.074, -8.179], [3.092, 3.083, -8.179], [3.066, 0.005, -8.179], [0.013, 6.152, -8.179], [3.063, 4.621, -7.081], [3.094, 1.543, -7.081], [6.142, 4.614, -7.081], [0.016, 1.536, -7.081], [1.549, 1.541, -5.992], [1.53, 4.616, -5.992], [4.608, 4.62, -5.992], [4.628, 1.537, -5.992], [1.539, -0.0, -4.904], [1.539, 3.079, -4.901], [4.618, -0.0, -4.902], [4.618, 3.079, -4.904], [3.079, 3.079, -3.81], [3.079, 0.0, -3.81], [6.157, 3.079, -3.81], [6.157, 0.0, -3.81], [3.079, 4.618, -2.721], [3.079, 1.539, -2.721], [6.157, 4.618, -2.721], [6.157, 1.539, -2.721], [4.618, 1.539, -1.633], [4.618, 4.618, -1.633], [1.539, 1.539, -1.633], [1.539, 4.618, -1.633], [4.618, 3.079, -0.544], [4.618, 0.0, -0.544], [1.539, 3.079, -0.544], [1.539, 0.0, -0.544], [0.0, 0.0, 0.544], [0.0, 3.079, 0.544], [3.079, 0.0, 0.544], [3.079, 3.079, 0.544], [0.0, 1.539, 1.633], [0.0, 4.618, 1.633], [3.079, 1.539, 1.633], [3.079, 4.618, 1.633], [1.539, 4.618, 2.721], [1.539, 1.539, 2.721], [4.618, 4.618, 2.721], [4.618, 1.539, 2.721], [1.539, 0.0, 3.81], [1.539, 3.079, 3.81], [4.618, 0.0, 3.81], [4.618, 3.079, 3.81], [3.078, 3.079, 4.901], [3.078, -0.0, 4.901], [6.157, 3.078, 4.901], [6.157, 0.0, 4.901], [3.078, 1.539, 5.993], [-0.0, 4.618, 5.993], [6.157, 1.539, 5.996], [3.078, 4.618, 5.996], [1.542, 1.549, 7.084], [4.62, 4.608, 7.085], [1.536, 4.627, 7.085], [4.615, 1.529, 7.084], [1.536, 0.015, 8.174], [1.543, 3.094, 8.174], [4.614, 6.141, 8.174], [4.621, 3.062, 8.174], [6.152, 0.012, 9.272], [3.074, 6.145, 9.272], [0.005, 3.066, 9.271], [3.083, 3.091, 9.272], [6.157, 4.617, 10.416], [3.079, 1.54, 10.416], [3.079, 4.618, 10.45], [6.157, 1.539, 10.45], [4.516, 0.331, 11.574], [4.718, 3.41, 11.574], [1.438, 5.824, 11.575], [1.639, 2.745, 11.575], [6.156, 1.536, 13.921], [3.076, 4.614, 13.921], [6.154, 4.615, 14.472], [3.077, 1.536, 14.472], [6.153, 1.535, 16.861], [3.076, 4.614, 16.861], [6.154, 4.614, 17.361], [3.075, 1.535, 17.361], [1.538, 6.162, 19.481], [4.611, 3.065, 19.481], [4.617, 6.144, 19.482], [1.532, 3.084, 19.482], [6.153, 1.535, 21.601], [3.074, 4.614, 21.601], [6.153, 4.614, 22.1], [3.074, 1.536, 22.101]]}}], "notes_on_the_results": {"notes": ["the search could add or remove atoms at the chemical potentials given, as if from a reservoir, and the interface energy includes what that gained; had the two crystals been their only source, with pure elements left over, the same cells would give 1.77 J/m², or less if those elements reacted in turn"]}, "run_times": ["structure search with the learned potential PET-MAD (104 atoms): 397 s on 16 vCPUs (Intel Xeon).", "r²SCAN relaxation in our DFT code (104 atoms): 77 s on 16 vCPUs (AMD EPYC).", "r²SCAN single point in our DFT code (104 atoms): 133 s on 16 vCPUs (AMD EPYC)."]}